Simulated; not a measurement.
{"formula": "Ag6InGa", "space_group": "R-3", "property": "electric field gradients and quadrupole couplings", "method": {"name": "r²SCAN", "program": "dft", "known_error": "In our tests on 74 crystals, 83 quadrupole couplings of various elements lay typically 10% from the measured ones, and within 25% four times in five, though small ones can be far off."}, "notes": ["The gradients are for atoms at rest. Vzz is the tensor's principal value of largest size. A coupling is the size of eQVzz/h, for the isotope's tabulated quadrupole moment Q (Stone, IAEA, INDC(NDS)-0833, 2021).", "Spin–orbit coupling is left out, which can move the gradients at and beside In. In our tests it moved some heavy elements' by next to nothing, and Bi's in Bi₂Se₃ by over half."], "caution": "Some of these results are doubtful; see the notes after them.", "values": {"sites": {"Ag": {"Vzz_1e21_V_per_m2": 3.48, "asymmetry": 0.67}, "In": {"Vzz_1e21_V_per_m2": 11.0, "asymmetry": 0.01, "isotope": "115In", "quadrupole_coupling_size_MHz": 206, "highest_NQR_line_MHz": 34.3}, "Ga": {"Vzz_1e21_V_per_m2": 8.46, "asymmetry": 0.01, "Vzz_axis": "along c", "isotope": "69Ga", "quadrupole_coupling_size_MHz": 35.0, "highest_NQR_line_MHz": 17.5}}}, "structure": {"cell": {"a": 7.71, "c": 8.567}, "sites": [["Ag", "18f", 0.0075, 0.3057, 0.243], ["In", "3a", 0, 0, 0], ["Ga", "3b", 0, 0, 0.5]], "relaxed_in": "r²SCAN", "starting_structure": "a calculated one from the Alexandria database"}, "ground_state": {"method": "r²SCAN", "program": "dft", "energy_above_hull_meV_per_atom": 55, "magnetic_order": "none"}, "notes_on_the_results": {"notes": ["By Löwdin's projections, Ga's p orbital along the axis of Vzz holds 0.72 electrons, and the two across it 0.93 each on average. These counts move charge from anions to cations, so they compare only between sites with like neighbours, and to about 0.03 electron. In our tests such counts followed large changes of a gradient, but not always those of about 10%.", "At Ag and In, a coarser mesh of k-points may change the gradient by up to a quarter, or by 0.04 × 10²¹ V/m² where it is small.", "The remaining notes are on the crystal's structure and ground state.", "The crystal's relaxation began in space group P-1 with 8 atoms in the primitive cell, and ended within 0.03 Å of the higher symmetry of space group R-3."]}, "run_times": {"this_property": ["r²SCAN single point with electric field gradients, 2 runs (8 atoms): 38 s (1,344 k-points) and 52 s (2,880 k-points) on 16 vCPUs (AMD EPYC).", "r²SCAN single point (8 atoms, 640 k-points): 34 s on 16 vCPUs (AMD EPYC).", "Together these used 33 vCPU-minutes."]}}